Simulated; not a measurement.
{"formula": "HfSi", "space_group": "Pnma", "property": "dilute substitutional solute", "of": {"solute": "Ga"}, "method": {"name": "r²SCAN supercell, relaxed in a fixed cell and corrected for its strain", "program": "dft", "known_error": "In pure non-magnetic metals, plain r²SCAN missed 22 measured heats of solution by 0.13 eV on average and up to 0.5, 32 changes of volume by 0.6 Å³ and up to 3.8, with transition metals' the worst, and 18 bindings with a vacancy by 0.07 eV and up to 0.2, and all three heats at saturation were 0.3 to 0.7 eV too high; no compound was checked."}, "notes": ["One atom of Ga took the place of one of Si or Hf in a supercell of 48 atoms that repeats every 9.4 Å, and the atoms were relaxed in the fixed cell. Each of two unlike sites was calculated.", "The values leave out spin–orbit coupling."], "values": {"replaces": "Si", "heat_of_solution_from_its_element_eV": -0.59, "chemical_potential_of_the_replaced_atom_for_that_heat_from_its_element_eV": -0.93, "heat_of_solution_at_saturation_eV": -0.06, "change_of_volume_Å3_per_solute_atom": 2.9}, "structure": {"cell": {"a": 6.868, "b": 3.772, "c": 5.226}, "sites": [["Hf", "4c", 0.1755, 0.25, 0.1257], ["Si", "4c", 0.043, 0.25, 0.6392]], "relaxed_in": "r²SCAN", "starting_structure": "a measured one from the Crystallography Open Database"}, "ground_state": {"method": "r²SCAN", "program": "dft", "energy_above_hull_meV_per_atom": 0, "magnetic_order": "none"}, "notes_on_the_results": {"notes": ["Its heat of solution on Si is −0.59 eV, counted from α-Ga (space group Cmce), so dissolving it gives off heat. That is for the growth of the host that favours the solute most, with a chemical potential, counted from the element at 0 K, of −0.93 eV for Si, in equilibrium with solid Hf₃Si₂ from the Materials Project. The heat would be 2.38 eV on Hf, in the growth that favours each. So those differences needn't be site preferences. The Ga prefers the site of Si to that of Hf by 3.90 eV where the host is grown poorest in Si, and the site of Si to that of Hf by 2.04 eV where it is poorest in Hf. At saturation the heat on Si is −0.06 eV, with chemical potentials, counted from the elements at 0 K, of −0.18 eV for Ga and −0.59 eV for Si, in equilibrium with solid Hf₂GaSi from Alexandria. That heat depends on how stable solid Hf₂GaSi really is, for which only a predicted structure was used. With little or no cost even then, it may dissolve far beyond the dilute limit, or form a compound that isn't listed.", "With the Ga on Si, relaxing moves the nearest atoms: 2 Si by 0.01 Å inwards; 7 Hf by 0.03 Å outwards on average. The Ga ends 0.04 Å off the site, and as nearest neighbours has 2 Si at 2.47 Å and 7 Hf at 2.71 to 2.93 Å. By the cell's stress and the host's bulk modulus, each atom of Ga would swell the crystal by 2.9 Å³, or 17% of a mean atom's volume. This state has no moments, and no run started with one on the solute.", "On Hf the Ga would change the volume by +0.7 Å³, and has 7 Si at 2.49 to 3.04 Å.", "No site between the atoms was calculated. Each cell was relaxed again after the Ga had been pushed 0.3 Å off its place, so that no symmetry could hold it. That gained no more than 0.02 eV. A lower form may still have been missed. Zero-point motion and the entropy of vibrations are left out."]}, "run_times": {"this_property": ["Choice of a supercell: 3 s on 16 vCPUs (AMD EPYC).", "r²SCAN single point (8 atoms, 1,080 k-points): 1.8 min on 16 vCPUs (AMD EPYC).", "r²SCAN single point, 2 runs (8 atoms, 1,080 k-points): 80 s to 3.5 min each on 4 vCPUs (Intel Xeon).", "r²SCAN relaxation in a fixed cell, 6 runs (48 atoms, 24 k-points): from 61 s (4 steps) to 83 s (6 steps) on 16 vCPUs (AMD EPYC), summing to 6.8 min.", "r²SCAN single point, 2 runs (48 atoms, 180 k-points): 4.0 to 4.4 min each on 16 vCPUs (AMD EPYC).", "Together these used 4.9 vCPU-hours.", "Its runs, timed or not, include those on the perfect crystal, but not any shared ones behind its elements' energies and its competing phases."]}}